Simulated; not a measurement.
{"formula": "CuInO2", "space_group": "R-3m", "property": "relaxed structure and ground state", "method": {"name": "PBEsol", "program": "dft", "in_general": "The crystal is relaxed with density functional theory in a plane-wave PAW code, using PBEsol, a GGA functional, with spin. DFT starts from a learned potential's guess (PET-MAD or PET-OMat) where that lies near the starting structure, and from the starting structure too where the guess goes far. A few collinear magnetic orders are tried wherever a moment survives, and the relaxation keeps the starting symmetry unless such an order lowers it. All this is at 0 K, for perfectly ordered crystals, without zero-point energy, spin–orbit coupling, a Hubbard U or long-range dispersion forces."}, "structure": {"cell": {"a": 3.308, "c": 17.26}, "sites": [["Cu", "3a", 0, 0, 0], ["In", "3b", 0, 0, 0.5], ["O", "6c", 0, 0, 0.1054]], "relaxed_in": "PBEsol", "starting_structure": "a measured one from the Crystallography Open Database", "before_relaxation": {"space_group": "R-3m", "cell": {"a": 3.292, "c": 17.388}, "sites": [["Cu", "3a", 0, 0, 0], ["In", "3b", 0, 0, 0.5], ["O", "6c", 0, 0, 0.1061]]}}, "values": {"volume_Å3_per_atom": 13.63, "density_g_per_cm3": 6.41, "formation_energy_eV_per_atom": -1.155, "band_gap_eV": 0.37, "least_direct_gap_eV": 0.7, "magnetic_order": "none"}, "measured": ["Measured at an unlisted temperature: a = 3.292 Å and c = 17.388 Å (Shimode et al., Journal of Solid State Chemistry 151, 16, 2000; COD 1521924). The relaxed volume is 0.2% larger. In the measured cell, the relaxed fractional coordinates put every atom within 0.02 Å of its measured place."], "notes_on_the_results": {"notes": ["Relaxed CuInO₂: space group R-3m, 4 atoms in the primitive cell, 13.63 Å³ per atom, 6.41 g/cm³", "Neighbours: Cu has 2 O at 1.82 Å (180° apart). In has 6 O at 2.18 Å [InO₆ octahedron, angles 81 to 99°]. O has 1 Cu at 1.82 Å and 3 In at 2.18 Å. The shortest Cu–Cu distance is 3.31 Å, In–In 3.31 Å and Cu–In 3.45 Å.", "Formation energy: −1.155 eV per atom, from fcc Cu (space group Fm-3m), tetragonal In (space group I4/mmm) and O₂ molecules.", "Magnetism: no moments. No lower state came from starting with parallel or opposed spins.", "Band gap (PBEsol): 0.37 eV, indirect, from a point near k = (0.31, 0.31, 1.5) to Γ. The least direct gap is 0.70 eV, at Γ. Here k is in the reciprocal axes of the conventional cell."]}, "run_times": {"this_calculation": ["PBEsol single point, 5 runs: from 2 s (4 atoms, 256 k-points, light settings) to 7 s (4 atoms, 196 k-points, spin-polarised) on 4 vCPUs, summing to 23 s.", "PBEsol relaxation (4 atoms, 432 k-points, 5 steps): 15 s on 4 vCPUs (Intel Xeon).", "PBEsol single point with band energies, 2 runs (4 atoms, 500 k-points): 2 s (bands at 27 k-points) and 6 s (bands at 214 k-points) on 4 vCPUs (Intel Xeon).", "Together these used 3.1 vCPU-minutes."]}}